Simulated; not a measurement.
{"formula": "NaBa4Ru3O12", "space_group": "P6_3mc", "property": "magnetocrystalline anisotropy and orbital moments", "method": {"name": "r²SCAN with spin–orbit coupling, in the projected form, by second variation", "program": "dft", "known_error": "On insulators with first-row d³ or high-spin d⁵ ions in our tests, it missed the measured anisotropy by up to 0.35 meV per magnetic atom. On eight of those in the DFT code, second variation missed by up to 0.13 meV, which was half of that crystal's measured value, and gave the wrong sign for one with a tiny anisotropy. r²SCAN has no unique form for spins that can tilt. On 60 random magnets with small cells, in the DFT code but with older PAW data and coarser k-meshes, the spin–orbit part in its multicollinear form, which we trust less, differed from the projected form's by a median of 21%, and had the other sign for 6. In the projected form, second variation came within 10% of self-consistent runs for 56 of the 58 of those that had both."}, "notes": ["With 4d and 5d ions we have set three insulators against measurements, whose sizes are uncertain by a factor of two or three. For SrRu₂O₆ and NaOsO₃ r²SCAN gave the measured easy axis, but a smaller size, by up to about five times, or fifteen with canting left out. For (NH₄)₂ReF₆, with rubidium standing in for its ammonium, it gave about twice the size that a powder's susceptibility suggests, and the other sign.", "The anisotropy is for 0 K, and includes the dipolar energy. We haven't tested the orbital moments against measurements.", "The remaining notes are on the crystal's structure and ground state.", "r²SCAN can choose the wrong magnetic order, or give one to a crystal that really has none."], "caution": "Some of these results are doubtful; see the notes after them.", "values": {"anisotropy_constant_MJ_per_m3": 0.52, "anisotropy_energy_meV_per_magnetic_atom": 0.3, "easy_axis": "c", "direction_is_clear_of_the_known_error": false, "orbital_moments_μB": {"spins along c": {"Ru1": -0.009, "Ru2": -0.012, "Ru3": -0.018, "O1": 0.002, "O2": 0.006, "O3": 0.003, "O4": 0.007}, "spins along a": {"Ru1": -0.01, "Ru2": -0.011, "Ru3": -0.011, "O1": 0.002, "O2": 0.006, "O3": 0.002, "O4": 0.007}}}, "structure": {"cell": {"a": 5.802, "c": 19.269}, "sites": [["Na", "2b", "1/3", "2/3", -0.0012], ["Ba", "2a", 0, 0, 0.0562], ["Ba", "2b", "1/3", "2/3", 0.1851], ["Ba", "2b", "1/3", "2/3", 0.4371], ["Ba", "2b", "1/3", "2/3", 0.8118], ["Ru", "2a", 0, 0, 0.2372], ["Ru", "2a", 0, 0, 0.3766], ["Ru", "2b", "1/3", "2/3", 0.6211], ["O", "6c", 0.1501, 0.8499, 0.3031], ["O", "6c", 0.1568, 0.8432, 0.9279], ["O", "6c", 0.1646, 0.8354, 0.6834], ["O", "6c", 0.4868, 0.5132, 0.5675]], "relaxed_in": "r²SCAN", "starting_structure": "a measured one from the Crystallography Open Database"}, "ground_state": {"method": "r²SCAN", "program": "dft", "energy_above_hull_meV_per_atom": 0, "magnetic_order": "antiferromagnetic"}, "notes_on_the_results": {"notes": ["In the calculated order, spins are opposed in all of the Ru1–Ru2 pairs at 2.69 Å. An element's sites are numbered as they come in the structure. The real crystal's pattern can be another.", "Spin–orbit coupling is added to the collinear state by second variation. In r²SCAN the spin moments within atomic spheres are Ru1 ±1.41, Ru2 ±1.34, Ru3 ±1.32, O1 ±0.03, O2 ±0.22, O3 ±0.11, O4 ±0.19 μB. Without spin–orbit coupling, and on a rough k-mesh, the gap is about 1.1 eV.", "The easy axis comes out as c. Spins at right angles to it, along a, cost 0.304 meV per magnetic atom more, so K = 0.52 MJ/m³. In our tests on insulators semilocal functionals have missed by as much as this K, so which direction is easiest is in some doubt.", "In meV per magnetic atom, the energy along a less that along c is made of +0.321 from spin–orbit coupling in second variation and −0.017 from the dipolar fields between the atoms (without a sample's shape). Half the change in each element's spin–orbit energy is Na +0.000, Ba −0.011, Ru +0.315, O +0.013. That splits what two elements cause together equally between them, and would add up to the first part if second order were exact.", "Orbital moments are means over a site's atoms, projected on orthogonalised (Löwdin) atomic orbitals, in second variation, and positive where parallel to the atom's spin.", "The dipolar part is summed over the spin density of the run without spin–orbit coupling. It leaves out each atom's field on itself, taking an atom to be all the points that lie nearest to it. With touching spheres as the atoms, it would be −0.016 meV per magnetic atom, in place of −0.017.", "In its projected form, r²SCAN sees the spin density only along the direction that is being tested, so a tilt of the spins away from that direction has no exchange field.", "The finest k-mesh has 256 points, with a smearing of 0.05 eV. The directions are compared by their free energies at that smearing. The PAW data and the cutoff, of 594 eV, are the defaults of the DFT code.", "The remaining notes are on the crystal's structure and ground state.", "Without a U, the gap in r²SCAN of a compound with moments on an open d shell can be several times too narrow.", "The ground state leaves out spin–orbit coupling, which is strong on Ru, and can change or remove the moments, and with them the order and any gap."]}, "run_times": {"this_property": ["r²SCAN single point (40 atoms, 32 k-points, spin-polarised): 39 s on 8 vCPUs (Intel Xeon).", "NumPy and SciPy, dipolar sum over the spin density: 41 s on 8 vCPUs (Intel Xeon).", "r²SCAN single point with force-theorem magnetic anisotropy, continued from the converged state, 2 runs (40 atoms, 32 k-points, spin-polarised): 3.8 min and 11 min (256-point k-mesh for the non-self-consistent bands) on 8 vCPUs (Intel Xeon).", "Together these used 2.2 vCPU-hours."]}}